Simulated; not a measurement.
{"formula": "Ca3Zn4Ge4", "space_group": "Immm", "property": "electric field gradients and quadrupole couplings", "method": {"name": "r²SCAN", "program": "dft", "known_error": "In our tests on 74 crystals, 83 quadrupole couplings of various elements lay typically 10% from the measured ones, and within 25% four times in five, though small ones can be far off."}, "notes": ["The gradients are for atoms at rest. Vzz is the tensor's principal value of largest size. A coupling is the size of eQVzz/h, for the isotope's tabulated quadrupole moment Q (Stone, IAEA, INDC(NDS)-0833, 2021). A site's number counts its element's sites in the structure's order."], "caution": "Some of these results are doubtful; see the notes after them.", "values": {"sites": {"Ca1": {"Vzz_1e21_V_per_m2": -0.58, "asymmetry": 0.46, "isotope": "43Ca", "quadrupole_coupling_size_MHz": 0.569, "highest_NQR_line_MHz": 0.119}, "Ca2": {"Vzz_1e21_V_per_m2": 0.53, "asymmetry": 0.27, "isotope": "43Ca", "quadrupole_coupling_size_MHz": 0.522, "highest_NQR_line_MHz": 0.111}, "Zn1": {"Vzz_1e21_V_per_m2": -2.45, "asymmetry": 0.34, "Vzz_axis": "along c", "isotope": "67Zn", "quadrupole_coupling_size_MHz": 7.22, "highest_NQR_line_MHz": 2.12}, "Zn2": {"Vzz_1e21_V_per_m2": 5.61, "asymmetry": 0.1, "Vzz_axis": "along a", "isotope": "67Zn", "quadrupole_coupling_size_MHz": 16.5, "highest_NQR_line_MHz": 4.95}, "Ge1": {"Vzz_1e21_V_per_m2": 5.58, "asymmetry": 0.55, "isotope": "73Ge", "quadrupole_coupling_size_MHz": 26.4, "highest_NQR_line_MHz": 4.3}, "Ge2": {"Vzz_1e21_V_per_m2": null}}}, "structure": {"cell": {"a": 4.233, "b": 4.215, "c": 25.147}, "sites": [["Ca", "2a", 0, 0, 0], ["Ca", "4j", 0.5, 0, 0.3533], ["Zn", "4i", 0, 0, 0.2507], ["Zn", "4j", 0.5, 0, 0.0946], ["Ge", "4i", 0, 0, 0.4511], ["Ge", "4j", 0.5, 0, 0.1911]], "relaxed_in": "r²SCAN", "starting_structure": "a calculated one from the Open Quantum Materials Database"}, "ground_state": {"method": "r²SCAN", "program": "dft", "energy_above_hull_meV_per_atom": 9, "magnetic_order": "none"}, "notes_on_the_results": {"notes": ["In 10²¹ V/m², Vzz comes out as −0.26 (asymmetry 0.07) at Ge2. That isn't given as a value, since it changes much with the k-points.", "At Ca1, Ca2 and Ge1, a coarser mesh of k-points may change the gradient by up to a quarter, or by 0.04 × 10²¹ V/m² where it is small."]}, "run_times": {"this_property": ["r²SCAN single point with electric field gradients (11 atoms, 880 k-points): 14 s on 16 vCPUs (AMD EPYC).", "r²SCAN single point with electric field gradients (11 atoms, 400 k-points): 18 s on 4 vCPUs (AMD EPYC).", "Together these used 4.9 vCPU-minutes."]}}